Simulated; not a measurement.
{"formula": "CuF2·2H2O", "space_group": "C2/m", "property": "Bader charges", "method": {"name": "r²SCAN+U+rVV10 (U = 3 eV on Cu), with Bader's analysis of the density", "program": "our DFT code", "known_error": "In our tests on over 100 crystals, our DFT code's and VASP's mean charges of an element differed by 0.01 e in the median, and by about 0.3 e at most, in perchlorates, where our DFT code's match a calculation with all the electrons."}, "notes": ["A Bader charge is not an oxidation state: in a salt it's usually smaller, and in an alloy it also counts how the atoms share the space.", "Our own script averages the atoms' charges, and gives any maximum of the density on a bond between two like atoms of a non-metal or metalloid to those atoms.", "The remaining notes are on the crystal's structure and ground state.", "In our tests on ten oxides and oxychlorides of divalent Cu, the gap in r²SCAN with a U missed measured ones by 0.4 eV on average, and was from 1.0 too narrow to 0.4 too wide.", "r²SCAN+U+rVV10 can choose the wrong magnetic order, or give one to a crystal that really has none."], "structure": {"cell": {"a": 6.363, "b": 7.368, "c": 3.202, "beta": 106.04}, "sites": [["Cu", "2a", 0, 0, 0], ["O", "4g", 0, 0.2608, 0], ["H", "8j", 0.1063, 0.3377, 0.2049], ["F", "4i", 0.2334, 0, 0.5289]], "relaxed_in": "r²SCAN+U+rVV10 (U = 3 eV on Cu)", "starting_structure": "a calculated one from the Materials Project"}, "values": {"mean_charges_e": {"Cu": 1.41, "O": -1.26, "H": 0.66, "F": -0.77}, "mean_basin_volumes_Å3": {"Cu": 9.1, "O": 15.2, "H": 1.4, "F": 13.5}}, "ground_state": {"method": "r²SCAN+U+rVV10", "program": "our DFT code", "energy_above_hull_meV_per_atom": 0, "magnetic_order": "antiferromagnetic"}, "run_times": {"this_property": ["Our DFT code, r²SCAN+U+rVV10 single point with Bader charges (18 atoms, 252 k-points, spin-polarised): 33 s on 16 vCPUs (AMD EPYC)."]}}